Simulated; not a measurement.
{"formula": "NiSe", "space_group": "P6_3/mmc", "property": "magnetic ground state among collinear orders", "method": {"name": "r²SCAN", "program": "dft", "known_error": "On insulators without a U in our tests, it told rightly whether a magnet has a net moment or is an antiferromagnet in 124 of 135, missed measured ordered moments by 0.4 μB on average, and gave an order to 9 of 22 that really have none."}, "notes": ["The moments are spins alone, and a site's is that within a sphere whose radius is about 0.4 of its atom's shortest bond.", "r²SCAN's large moments can open a gap in a chalcogenide or pnictide of Fe, Co or Ni that is really a metal, as FeSe is, though a real gap may also be over twice as wide."], "caution": "Some of these results are doubtful; see the notes after them.", "structure": {"cell": {"a": 3.681, "c": 5.503}, "sites": [["Ni", "2a", 0, 0, 0], ["Se", "2c", "1/3", "2/3", 0.25]], "relaxed_in": "r²SCAN", "starting_structure": "a measured one from the Crystallography Open Database"}, "values": {"magnetic_order": "antiferromagnetic", "kind_of_order_is_decided_in_this_method": true, "net_moment_μB_per_formula_unit": 0.0, "site_moments_μB": {"Ni": [1.13, -1.13]}, "list_of_orders": [{"order": "the ground state's order (spins opposed in all of the Ni–Ni pairs at 2.75 Å, none at 3.68 Å and all at 4.60 Å)", "energy_meV_per_magnetic_atom": -224}, {"order": "spins opposed in half of the Ni–Ni pairs at 2.75 Å, none at 3.68 Å and half at 4.60 Å", "energy_meV_per_magnetic_atom": -117}, {"order": "spins opposed in none of the Ni–Ni pairs at 2.75 Å, 2/3 at 3.68 Å and 2/3 at 4.60 Å", "energy_meV_per_magnetic_atom": -114}, {"order": "spins opposed in half of the Ni–Ni pairs at 2.75 Å, 2/3 at 3.68 Å and half at 4.60 Å", "energy_meV_per_magnetic_atom": -94}, {"order": "no moments", "energy_meV_per_magnetic_atom": 0}]}, "ground_state": {"method": "r²SCAN", "program": "dft", "energy_above_hull_meV_per_atom": 0}, "notes_on_the_results": {"notes": ["By their coarse meshes of k-points, the list's energies can be several meV off.", "Spins are opposed in all of the Ni–Ni pairs at 2.75 Å and in none at 3.68 Å. The spins form alternating (001) layers, 2.8 Å apart.", "This is the lowest state found from 13 collinear starts. The list's distances and energies, per Ni, are from rougher runs with fewer k-points, on one structure close to the final one. With the two compared states relaxed and with the full k-points, this state lies 179 meV per Ni below the state without moments. The list leaves out further states, from −72 up. In the list, the states at −117, −114, −94 and 0 are metals."]}}